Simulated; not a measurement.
{"formula": "Co2Ni3Cu", "space_group": "P4/mmm", "property": "electric field gradients and quadrupole couplings", "method": {"name": "r²SCAN", "program": "our DFT code", "known_error": "In our tests on 74 crystals, none a known magnet or with a U, 83 quadrupole couplings lay typically 10% from the measured ones, but small ones can be far off, and in four salts with nearly degenerate d orbitals Fe's Mössbauer splittings were mostly 1.6 to 3 times too large."}, "notes": ["The gradients are for atoms at rest. Vzz is the tensor's principal value of largest size. A coupling is the size of eQVzz/h, for the isotope's tabulated quadrupole moment Q (Stone, IAEA, INDC(NDS)-0833, 2021). A site's number counts its element's sites in the structure's order.", "The gradients are those of the magnetic state, whose order, uneven filling of the orbitals or slight distortion can give a site a gradient or an asymmetry that the structure's symmetry forbids. Where it makes a site's atoms differ, the largest is given. An NQR line leaves out the hyperfine field of that order, which would split it.", "The remaining notes are on the crystal's structure and ground state.", "r²SCAN puts the magnetic metals Cr, Fe and Co too low in energy beside many of their compounds, so one that has been made can seem unstable, most of all where that element is among its competing phases.", "r²SCAN can give a metal moments that are too large, or that the real one lacks, and can choose the wrong order."], "caution": "Some of these results are doubtful; see the notes after them.", "structure": {"cell": {"a": 2.462, "c": 10.606}, "sites": [["Co", "2g", 0, 0, 0.1678], ["Ni", "1c", 0.5, 0.5, 0], ["Ni", "2h", 0.5, 0.5, 0.3295], ["Cu", "1b", 0, 0, 0.5]], "relaxed_in": "r²SCAN", "starting_structure": "a calculated one from the Alexandria database"}, "values": {"sites": {"Co": {"Vzz_1e21_V_per_m2": -1.45, "asymmetry": 0.0, "isotope": "59Co", "quadrupole_coupling_size_MHz": 14.7, "highest_NQR_line_MHz": 3.15}, "Ni1": {"Vzz_1e21_V_per_m2": -1.05, "asymmetry": 0.0, "isotope": "61Ni", "quadrupole_coupling_size_MHz": 4.1, "highest_NQR_line_MHz": 2.05}, "Ni2": {"Vzz_1e21_V_per_m2": 0.1, "asymmetry": 0.0, "isotope": "61Ni", "quadrupole_coupling_size_MHz": 0.393, "highest_NQR_line_MHz": 0.196}, "Cu": {"Vzz_1e21_V_per_m2": 0.73, "asymmetry": 0.0, "Vzz_axis": "along c", "isotope": "63Cu", "quadrupole_coupling_size_MHz": 3.88, "highest_NQR_line_MHz": 1.94}}}, "ground_state": {"method": "r²SCAN", "program": "our DFT code", "energy_above_hull_meV_per_atom": 30, "magnetic_order": "ferromagnetic"}, "notes_on_the_results": {"notes": ["By Löwdin's projections, Cu's d orbitals hold 9.76 electrons, and dxy + dx²−y² − (dxz + dyz)/2 − dz² is +0.02, with z along the axis of Vzz. These counts move charge from anions to cations, so they compare only between sites with like neighbours, and to about 0.03 electron. A positive imbalance makes Vzz more positive, but uneven p orbitals, which aren't counted, often outweigh it.", "The gradient at Ni1 and Ni2 is less sure than the known error says. In our repeats of gradients over 0.3 × 10²¹ V/m² that passed our other checks, our DFT code's and VASP's sizes differed by over a quarter at 17 of 48 sites of Ni and 12 of 44 of Ir, against 4% of all others.", "At Co, Ni1 and Ni2, a coarser mesh of k-points may change the gradient by up to a quarter, or by 0.04 × 10²¹ V/m² where it is small."]}, "run_times": {"this_property": ["Our DFT code, r²SCAN single point with electric field gradients (6 atoms, 6,250 k-points, spin-polarised): 81 s on 16 vCPUs (AMD EPYC).", "Our DFT code, r²SCAN single point with electric field gradients (6 atoms, 2,704 k-points, spin-polarised): 1.8 min on 4 vCPUs (AMD EPYC).", "Our DFT code, r²SCAN single point (6 atoms, 1,568 k-points, spin-polarised): 79 s on 4 vCPUs (AMD EPYC).", "Together these used 34 vCPU-minutes."]}}